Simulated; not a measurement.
{"material": "amorphous SiO₂/largely crystalline HfO₂ with an oxide layer of 75% Ti and 25% Be", "family": "dipole layers between amorphous silica and largely crystalline hafnia", "design": {"dopant": "Ti", "codopant": "Be", "share": 25}, "added_cations_1e14_per_cm2": {"Be": 1.81, "Ti": 5.44}, "method": "Learned potentials made this structure. NEP89 quenched the two films, and PET-MAD relaxed them, and then, with every mass set to 25 u, melted the middle of the stack at 5000 K, held it at 3200 K for 4.5 ps, cooled it to 1400 K in 9 ps and then to 100 K, and relaxed it. r²SCAN at 500 eV (PAW, Γ point, dipole correction) then relaxed it for up to 12 steps, towards 0.12 eV/Å. Atoms tagged 0 stayed where the potentials put them, and those tagged 2 moved as one body. The undoped stacks' and crystalline oxides' values were calculated beforehand in the DFT code, with the same PAW files. A threshold shift is the vacuum step of a blank, which is the same stack with a layer of HfO₂, less this stack's.", "check_against_measurements": "This method missed its check: for six elements, differences between mean shifts were 0.32 V off, where 0.25 was allowed and predicting no change gives 0.44. That supports a large change's direction, and not its size. The other quantities are unchecked. No measured shift was compared for Be. Measured with Ti alone, in other stacks: about +0.25 V for 1 nm of its oxide (Maeng et al., Applied Physics Letters 96, 082905, 2010).", "limits": "There is no silicon channel, gate metal or fixed charge, and the layer was put at the interface by hand. The potentials have no explicit long-range electrostatics. PET-MAD's energies favour large dipoles more than r²SCAN's do, so it probably exaggerates differences between layers. The slab's free faces can set its gap. The melt's height is fixed by an assumed volume for each oxide, which the added thickness mostly repeats.", "note": "This is one small glass. Its step scatters from glass to glass by 0.6 to 1.2 V, depending on the layer, so only the mean of many is a prediction. A state's shares are as the DFT code divides it among the atoms, and another division would give other shares.", "zero_of_the_shifts": "The blank only adds HfO₂ to HfO₂, which should shift nothing, yet its vacuum step lies 0.26 ± 0.05 V from that of the stack with no layer, for an unknown cause. So the zero of these shifts is unsure by about that much, and those from the blank were mostly more negative than the measured ones. This layer's mean shift is negative from the blank and positive from the stack with no layer, so the calculation doesn't show which way it moves a threshold.", "threshold_shift_of_all_cells_V": {"mean": -0.066, "standard_error": 0.066, "cells": 126, "mean_from_the_stack_with_no_layer": 0.199}, "r2SCAN": {"vacuum_step_hafnia_less_silica_eV": -1.587, "slab_gap_eV": 3.059, "highest_filled_state_shares": {"O": 0.94, "Si": 0.0, "Hf": 0.05, "Be": 0.0, "Ti": 0.01}, "lowest_empty_state_shares": {"O": 0.2, "Si": 0.0, "Hf": 0.0, "Be": 0.01, "Ti": 0.79}, "threshold_shift_V": 0.813, "largest_force_left_eV_per_angstrom": 0.067, "dopants": {"Be": {"effective_coordination_number": 3.48, "oxygen_bond_angstrom": 1.597, "share_of_its_oxygens_on_Si": 0.29, "share_of_its_oxygens_on_Hf": 0.71}, "Ti": {"effective_coordination_number": 4.16, "oxygen_bond_angstrom": 1.862, "share_of_its_oxygens_on_Si": 0.29, "share_of_its_oxygens_on_Hf": 0.57}}, "Si_O_Si_bridges": 44, "oxygens_on_one_Si": 8, "O_O_bonds": 0}, "structure_from_the_learned_potentials": {"cell_angstrom": [10.5, 10.5, 29.0], "elements": "O O O O O O Si O O O O Si O Si O O O O O O Si Si O O O Si O O Si Si O O Si O O O Si Si O O O Si O Si O Si O O O O O Si Si Si O O Si Si O Si O Si O Si O O O Si O O O Si O O O Hf O O O Hf Hf Hf O O O Hf Hf O O O O O O O O O O O Hf O O Hf O Hf O Hf O O Hf Hf O O Hf O O Hf Hf Hf O O O O O Hf Hf Hf O O O O O O Hf O O O Hf Hf O O Hf Hf O O O O O O O Be O O Ti O Ti O Ti O O Ti Be Ti O O O Ti", "tags": "1000110101101101010001000110101111010011010010111001100011011011001000101211222212112122121222211111122121122121211221122221211112122112111222121111111111111111111111", "positions_angstrom": [[0.385, 3.17, 15.183], [0.661, 9.747, 8.388], [6.392, 0.08, 6.123], [7.056, 6.276, 8.012], [9.089, 1.277, 12.024], [6.618, 4.519, 9.967], [3.548, 4.322, 8.634], [0.428, 0.202, 13.498], [1.014, 5.761, 5.765], [2.386, 8.702, 10.531], [5.406, 4.648, 18.119], [2.032, 4.522, 6.064], [3.866, 6.934, 11.842], [6.54, 9.302, 10.153], [0.21, 8.219, 6.269], [8.56, 2.064, 9.645], [8.786, 9.761, 7.112], [3.649, 5.437, 9.767], [6.623, 9.384, 8.537], [3.448, 2.837, 9.282], [7.683, 5.137, 8.943], [3.761, 8.508, 11.429], [4.848, 4.446, 7.665], [6.923, 8.059, 6.187], [3.56, 4.6, 5.412], [10.252, 6.344, 9.737], [9.099, 6.72, 12.574], [0.083, 6.417, 8.176], [1.674, 9.932, 9.702], [8.781, 2.547, 8.137], [7.467, 8.131, 10.816], [2.601, 4.528, 12.043], [0.566, 9.935, 14.888], [3.831, 9.394, 12.803], [0.452, 0.403, 6.009], [0.163, 3.422, 12.295], [10.4, 6.648, 6.566], [6.131, 1.59, 6.69], [0.77, 5.523, 10.661], [9.316, 9.286, 12.238], [1.228, 3.154, 5.615], [1.02, 4.734, 12.06], [7.602, 1.926, 7.249], [0.953, 1.858, 6.576], [10.073, 7.828, 10.344], [5.069, 4.354, 6.058], [8.791, 5.707, 9.963], [5.021, 8.944, 10.522], [6.978, 2.698, 11.736], [2.431, 1.623, 7.185], [10.278, 2.245, 7.63], [10.199, 0.12, 12.071], [7.872, 1.566, 11.022], [3.51, 1.493, 8.377], [5.62, 2.829, 5.738], [5.017, 1.381, 7.843], [8.316, 5.726, 13.624], [6.496, 4.223, 11.57], [8.871, 6.285, 6.08], [3.779, 5.383, 11.385], [0.733, 0.177, 10.816], [7.275, 6.494, 6.421], [7.125, 5.231, 12.654], [8.929, 7.93, 11.505], [2.263, 4.556, 7.675], [8.531, 4.134, 8.005], [6.975, 0.248, 10.75], [10.399, 9.663, 6.942], [6.222, 5.468, 5.666], [3.064, 0.186, 9.186], [7.237, 9.092, 16.177], [7.186, 9.444, 7.002], [8.047, 6.696, 14.921], [3.986, 10.286, 23.576], [2.705, 7.029, 17.853], [9.137, 8.266, 19.427], [9.223, 2.64, 21.575], [7.483, 7.846, 23.53], [7.489, 10.289, 23.579], [5.734, 3.887, 23.158], [5.722, 2.966, 19.471], [7.485, 1.229, 22.054], [9.389, 1.788, 17.859], [7.52, 1.568, 19.815], [3.984, 2.594, 23.526], [0.463, 0.298, 18.168], [3.989, 6.474, 22.053], [9.236, 0.11, 21.765], [5.675, 1.674, 17.983], [3.983, 5.037, 23.584], [0.456, 9.298, 19.632], [2.229, 2.633, 21.573], [0.489, 5.033, 23.588], [9.231, 7.887, 21.573], [5.738, 0.111, 21.761], [7.451, 4.099, 19.508], [0.679, 5.921, 16.289], [3.888, 4.055, 19.92], [2.156, 2.94, 19.509], [7.485, 6.802, 19.892], [0.509, 1.483, 19.894], [5.738, 9.139, 23.151], [5.732, 2.637, 21.57], [7.328, 5.511, 17.996], [7.484, 5.038, 23.588], [9.174, 2.934, 19.501], [5.631, 9.696, 17.84], [0.479, 2.591, 23.529], [9.233, 3.888, 23.163], [5.825, 8.254, 19.465], [5.737, 5.358, 21.769], [0.428, 4.034, 19.768], [7.486, 6.477, 22.058], [5.999, 7.195, 17.697], [2.146, 1.777, 17.811], [2.24, 9.136, 23.151], [0.49, 6.471, 22.056], [7.443, 0.42, 17.694], [9.345, 4.347, 17.845], [2.245, 7.883, 21.566], [7.478, 2.595, 23.531], [3.993, 7.844, 23.524], [9.237, 5.361, 21.776], [2.271, 8.284, 19.462], [3.986, 1.225, 22.051], [0.453, 5.493, 18.247], [0.511, 6.8, 19.772], [7.332, 4.368, 16.403], [9.262, 9.661, 17.763], [0.494, 7.842, 23.523], [3.879, 1.538, 19.875], [2.237, 5.355, 21.766], [9.237, 9.14, 23.156], [2.227, 9.626, 17.859], [7.483, 9.378, 19.555], [0.487, 10.282, 23.582], [8.806, 3.142, 16.101], [3.973, 0.373, 18.17], [4.061, 6.741, 19.928], [2.234, 0.107, 21.762], [0.485, 1.223, 22.056], [2.235, 3.887, 23.159], [4.002, 9.315, 19.676], [5.738, 7.886, 21.566], [4.951, 4.412, 11.862], [4.439, 8.59, 15.782], [3.044, 6.297, 15.153], [2.021, 9.106, 14.934], [9.994, 8.782, 15.164], [5.8, 8.531, 16.704], [3.754, 0.699, 16.116], [2.679, 1.157, 14.051], [2.884, 7.752, 16.092], [0.679, 0.555, 16.046], [3.862, 5.415, 18.632], [7.747, 1.478, 16.046], [3.559, 10.183, 14.462], [8.926, 4.306, 14.208], [8.991, 7.006, 17.721], [8.644, 8.009, 16.061], [10.25, 3.582, 13.753], [1.654, 5.003, 15.109], [2.878, 3.588, 15.525], [0.844, 5.478, 13.536], [2.256, 4.535, 18.121], [2.246, 1.966, 15.708]]}, "structure_after_r2SCAN": {"cell_angstrom": [10.5, 10.5, 29.0], "elements": "O O O O O O Si O O O O Si O Si O O O O O O Si Si O O O Si O O Si Si O O Si O O O Si Si O O O Si O Si O Si O O O O O Si Si Si O O Si Si O Si O Si O Si O O O Si O O O Si O O O Hf O O O Hf Hf Hf O O O Hf Hf O O O O O O O O O O O Hf O O Hf O Hf O Hf O O Hf Hf O O Hf O O Hf Hf Hf O O O O O Hf Hf Hf O O O O O O Hf O O O Hf Hf O O Hf Hf O O O O O O O Be O O Ti O Ti O Ti O O Ti Be Ti O O O Ti", "tags": "1000110101101101010001000110101111010011010010111001100011011011001000101211222212112122121222211111122121122121211221122221211112122112111222121111111111111111111111", "positions_angstrom": [[0.408, 3.419, 15.126], [0.661, 9.747, 8.388], [6.392, 0.08, 6.123], [7.056, 6.276, 8.012], [9.011, 1.336, 11.991], [6.596, 4.539, 9.956], [3.548, 4.322, 8.634], [0.448, 0.434, 13.391], [1.014, 5.761, 5.765], [2.316, 8.739, 10.535], [5.348, 5.001, 17.959], [2.032, 4.522, 6.064], [3.73, 6.966, 11.851], [6.483, 9.348, 10.146], [0.21, 8.219, 6.269], [8.519, 2.09, 9.644], [8.786, 9.761, 7.112], [3.664, 5.46, 9.749], [6.623, 9.384, 8.537], [3.448, 2.837, 9.282], [7.683, 5.137, 8.943], [3.698, 8.536, 11.404], [4.848, 4.446, 7.665], [6.923, 8.059, 6.187], [3.56, 4.6, 5.412], [10.22, 6.39, 9.719], [9.121, 6.854, 12.526], [0.083, 6.417, 8.176], [1.657, 9.975, 9.684], [8.781, 2.547, 8.137], [7.461, 8.251, 10.848], [2.579, 4.458, 11.933], [0.561, 10.188, 14.788], [3.784, 9.504, 12.722], [0.452, 0.403, 6.009], [0.072, 3.546, 12.262], [10.4, 6.648, 6.566], [6.131, 1.59, 6.69], [0.792, 5.611, 10.608], [9.408, 9.381, 12.196], [1.228, 3.154, 5.615], [1.019, 4.78, 11.971], [7.602, 1.926, 7.249], [0.953, 1.858, 6.576], [10.028, 7.894, 10.26], [5.069, 4.354, 6.058], [8.781, 5.72, 9.969], [4.983, 8.898, 10.495], [6.92, 2.758, 11.752], [2.431, 1.623, 7.185], [10.278, 2.245, 7.63], [10.196, 0.264, 11.992], [7.786, 1.62, 11.006], [3.51, 1.493, 8.377], [5.62, 2.829, 5.738], [5.017, 1.381, 7.843], [8.275, 5.93, 13.56], [6.473, 4.295, 11.564], [8.871, 6.285, 6.08], [3.736, 5.415, 11.367], [0.724, 0.313, 10.739], [7.275, 6.494, 6.421], [7.143, 5.339, 12.586], [8.946, 8.056, 11.461], [2.263, 4.556, 7.675], [8.531, 4.134, 8.005], [6.853, 0.324, 10.727], [10.399, 9.663, 6.942], [6.222, 5.468, 5.666], [3.064, 0.186, 9.186], [7.205, 9.421, 16.006], [7.186, 9.444, 7.002], [7.948, 6.948, 14.809], [3.933, 10.722, 23.397], [2.634, 7.417, 17.681], [9.093, 8.662, 19.251], [9.17, 3.076, 21.396], [7.429, 8.282, 23.352], [7.435, 10.725, 23.4], [5.68, 4.323, 22.98], [5.679, 3.341, 19.294], [7.432, 1.665, 21.874], [9.342, 2.173, 17.711], [7.472, 1.988, 19.664], [3.931, 3.029, 23.347], [0.409, 0.679, 18.028], [3.936, 6.91, 21.874], [9.182, 0.546, 21.586], [5.642, 2.022, 17.829], [3.93, 5.473, 23.405], [0.394, 9.714, 19.509], [2.176, 3.069, 21.394], [0.436, 5.469, 23.409], [9.177, 8.323, 21.394], [5.684, 0.546, 21.582], [7.401, 4.501, 19.34], [0.682, 6.242, 16.099], [3.835, 4.464, 19.776], [2.109, 3.333, 19.321], [7.433, 7.207, 19.718], [0.469, 1.913, 19.726], [5.685, 9.574, 22.972], [5.678, 3.073, 21.391], [7.278, 5.862, 17.801], [7.43, 5.474, 23.409], [9.129, 3.347, 19.334], [5.574, 10.035, 17.644], [0.426, 3.027, 23.35], [9.179, 4.324, 22.984], [5.778, 8.624, 19.28], [5.684, 5.794, 21.59], [0.394, 4.458, 19.582], [7.432, 6.913, 21.879], [5.963, 7.545, 17.511], [2.106, 2.156, 17.629], [2.186, 9.571, 22.972], [0.436, 6.907, 21.877], [7.383, 0.738, 17.526], [9.301, 4.741, 17.677], [2.192, 8.318, 21.387], [7.425, 3.031, 23.352], [3.939, 8.28, 23.345], [9.184, 5.797, 21.597], [2.217, 8.691, 19.292], [3.932, 1.66, 21.872], [0.41, 5.891, 18.067], [0.457, 7.216, 19.582], [7.265, 4.638, 16.276], [9.229, 10.036, 17.616], [0.441, 8.278, 23.344], [3.833, 1.956, 19.697], [2.184, 5.791, 21.587], [9.183, 9.576, 22.977], [2.169, 10.048, 17.768], [7.426, 9.773, 19.366], [0.434, 10.718, 23.403], [8.759, 3.435, 15.996], [3.937, 0.735, 18.019], [4.013, 7.149, 19.746], [2.18, 0.543, 21.583], [0.431, 1.659, 21.877], [2.182, 4.323, 22.98], [3.97, 9.709, 19.519], [5.685, 8.322, 21.387], [4.946, 4.53, 11.905], [4.431, 8.87, 15.601], [3.105, 6.512, 15.002], [2.011, 9.373, 14.832], [9.984, 9.039, 15.053], [5.768, 8.861, 16.524], [3.716, 0.974, 15.967], [2.673, 1.404, 13.885], [2.896, 7.984, 15.893], [0.651, 0.832, 15.915], [3.814, 5.784, 18.488], [7.707, 1.774, 15.883], [3.566, 10.45, 14.305], [8.957, 4.573, 14.18], [8.951, 7.366, 17.549], [8.577, 8.306, 15.886], [10.261, 3.824, 13.725], [1.692, 5.244, 15.001], [2.911, 3.837, 15.368], [0.91, 5.609, 13.405], [2.225, 4.909, 17.927], [2.226, 2.24, 15.551]]}, "run_times": ["melt and quench of 2 cells with the learned potential PET-MAD, 64 runs (166 atoms): 2,324 to 5,666 s each on 4 vCPUs (AMD EPYC, Intel Xeon).", "r²SCAN relaxation, 128 runs (166 atoms): 115 to 806 s each on 16 vCPUs (AMD EPYC, Intel Xeon).", "HSE06 single point, 4 runs (166 atoms): 637 to 804 s each on 16 vCPUs (AMD EPYC, Intel Xeon)."]}